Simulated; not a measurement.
{"step": "NH3* → NH2* + H*", "covered_by": "NH*, 10 in the cell, or 9.8 a nm²", "face": "Ru(0001)", "about": "Part of a network of reactions for the thermal atomic layer deposition of Ru on itself. The slab was cut from the crystal at rev-vdW-DF2's lattice (a = 2.711, c = 4.276 Å), and is 6.4 Å thick, with its lowest 50% of atoms held. In rev-vdW-DF2's tests of this slab with Cl, CO and an adatom, a finer k-mesh than the energies' moved an energy of adsorption by up to 0.01 eV (0.5%), a wider cell (where the site was the same) by 0.01 eV (0.6%), and more held layers by 0.07 eV (3.3%), where the percentages are of those energies' mean size.", "method": "Plane-wave PAW DFT in our DFT code. rev-vdW-DF2 made the structures and vibrations, from starts that learned potentials proposed, and r²SCAN+rVV10, optB88-vdW and RPBE are single points on those structures. optB88-vdW is close kin to rev-vdW-DF2, so their agreement shows little. RPBE has no dispersion, so it binds large fragments too weakly, to the slab and to each other. A star marks what is adsorbed. Energies are electronic, with no zero-point energy unless they say so. PET-MAD ran with D3 dispersion. The slab is Ru64, with its lowest 32 atoms held, in a cell of 1.02 nm² by 22.5 Å, with a dipole correction. Its k-mesh is 2×2 shifted for structures and 3×3 shifted for energies, which are extrapolated from a Gaussian smearing of 0.2 eV. Each energy had a search for lower electronic states. rev-vdW-DF2's also tested for a magnet, and the other methods have spin only where it found one. In a bond or a structure the slab's atoms are marked (s) and the layer's (l), and z is from the slab's highest atom under the layer alone. Atoms count as bonded within 1.22 times the sum of their covalent radii plus 0.1 Å, and hollows of different stacking aren't told apart. Wavenumbers are with the slab held still, so by the reduced mass the stretch of a bond to one of its atoms is too low, by up to about half where that atom is much the lighter. The layer is held still too, so the stretch of a heavy atom's bond to one of its light atoms can be several times too low. The layer's copies are spectators, and whatever the equation names is added to them. Every structure has that same count, which stay whole on the slab but are arranged anew, and its energy is taken against the layer alone, as its own search arranged it, which needn't be the lowest way. What is added can squeeze the spectators into the rest of a small cell, which can cost more than on a wide face at this coverage. Only a metal atom that is added, bare or in a complex, may bond to spectators, and not if one of its ligands is their like. Any other bond to one counts as another species, and so as another step. Whether such a layer would form, or last at a process's temperature, isn't tested here. Each reactant and product is at its lowest found, in a cell of its own with the whole layer.", "the_layer_alone_in_rev-vdW-DF2": {"copies_by_their_bonds": {"N to 3 Ru": 10}}, "search": "The learned potential PET-MAD began 18 scans and 40 guesses with the bonds half made, tried tops in 64 further arrangements of the spectators, and refined the lowest. DFT tried 3 of its lowest paths, and a lower one may exist. Moves between sites, of the spectators too, are taken to be faster than the step.", "known_errors": ["Against 15 barriers of small molecules on Ru, Rh, Ir and NiAl, derived from measurements (three are those of functionals that match molecular beams, one of them RPBE), the mean absolute error was 0.41 eV (46% of the mean size) in rev-vdW-DF2, 0.50 (55%) in r²SCAN+rVV10, 0.35 (39%) in optB88-vdW and 0.16 (18%) in RPBE. On average rev-vdW-DF2 put the 7 from the gas 0.56 eV (77%) too low, the 5 splittings on the surface 0.29 eV (31%) too low and the 3 recombinations 0.28 eV (22%) too high. In rev-vdW-DF2, 29 differences between them of over 0.2 eV (0.87 on average) were 58% off, and 86% had the right sign. So rev-vdW-DF2 missed our pass mark (0.2 eV and 25%, with differences under 50% off and 85% right in sign). RPBE met it. Trends between faces are barely tested. No measured case had a halogen, a precursor or a large ligand, or was on Mo or a silicide.", "That check is of clean faces. Among spectators only two values were checked, water's binding among O on Ru and CO's barrier to burning among O on Rh (with 0.44 of a layer, against the measured 0.5), and the mean absolute error was 0.18 eV (20% of the mean size) in rev-vdW-DF2, 0.33 (37%) in r²SCAN+rVV10, 0.18 (21%) in optB88-vdW and 0.27 (30%) in RPBE. These are too few for a pass.", "A lower arrangement may exist. A fragment that is no step's reactant has seldom had such a start.", "Of 161 random states and tops on covered faces, a search twice as long from another seed found one lower by over 0.1 eV for 29 (18%), by 1.12 eV at most, and only a higher one for 25. It found one for 1 of the 2 that had none.", "In 14 random cases with no spin in the narrower cells, VASP's r²SCAN+rVV10 gave the saddles' heights over their two ends within 0.008 eV of this program's on average (1.0% of their mean size), and 0.04 eV at worst."], "outcome": "The top is a saddle that was converged on DFT's forces, with a negative curvature along its mode. DFT relaxations from its two sides gave the structures before and after it. Those could stop at 0.05 eV/Å, so either may be a shelf and no true minimum.", "top_above_the_reactants_eV": {"covered": {"rev-vdW-DF2": 1.24, "r²SCAN+rVV10": 1.34, "optB88-vdW": 1.35, "RPBE": 1.34, "range": "0.11 eV, 8% of their mean size (0.11 eV without RPBE)"}, "clean": {"rev-vdW-DF2": 1.21, "r²SCAN+rVV10": 1.24, "optB88-vdW": 1.27, "RPBE": 1.36}}, "top_above_the_free_molecule_eV": {"covered": {"rev-vdW-DF2": 0.73, "r²SCAN+rVV10": 0.63, "optB88-vdW": 0.84, "RPBE": 1.62, "range": "0.99 eV, 104% of their mean size (0.21 eV without RPBE)", "signs": "agree"}, "clean": {"rev-vdW-DF2": 0.03, "r²SCAN+rVV10": -0.06, "optB88-vdW": 0.1, "RPBE": 0.72}}, "top_above_the_products_eV": {"covered": {"rev-vdW-DF2": 0.87, "r²SCAN+rVV10": 1.0, "optB88-vdW": 0.89, "RPBE": 0.79, "range": "0.21 eV, 24% of their mean size (0.13 eV without RPBE)"}, "clean": {"rev-vdW-DF2": 1.39, "r²SCAN+rVV10": 1.48, "optB88-vdW": 1.39, "RPBE": 1.38}}, "reaction_energy_eV": {"covered": {"rev-vdW-DF2": 0.38, "r²SCAN+rVV10": 0.35, "optB88-vdW": 0.46, "RPBE": 0.55, "range": "0.20 eV, 46% of their mean size (0.11 eV without RPBE)", "signs": "agree"}, "clean": {"rev-vdW-DF2": -0.18, "r²SCAN+rVV10": -0.24, "optB88-vdW": -0.12, "RPBE": -0.01}}, "rise_of_the_top_from_the_clean_face_eV": {"rev-vdW-DF2": 0.71, "r²SCAN+rVV10": 0.69, "optB88-vdW": 0.73, "RPBE": 0.9, "range": "0.21 eV, 28% of their mean size (0.04 eV without RPBE)", "signs": "agree"}, "rates": {"about": "By transition-state theory, at kT/h over the highest in free energy of the top and the two sides, with no tunnelling, diffusion or count of equivalent paths. Where two fragments meet, a constant is per site, and is to be multiplied by both coverages. The adsorbate's atoms vibrate harmonically on a rigid slab, with imaginary modes and those under 50 cm⁻¹ raised to that, which understates the entropy of what is loosely bound. They leave out the layer's own vibrations and the entropy of its arrangements.", "°C": [200, 300, 400], "forward": {"rev-vdW-DF2_zero_point_change_to_the_top_eV": -0.27, "rev-vdW-DF2_prefactor_over_the_top_at_300_°C_per_s": "9.1e+12", "log10_rate_constant_per_s": {"rev-vdW-DF2": [2.5, 4.4, 5.8], "r²SCAN+rVV10": [1.4, 3.5, 5.0], "optB88-vdW": [1.4, 3.5, 5.0], "RPBE": [1.5, 3.5, 5.0], "range": [1.1, 0.9, 0.8], "range_without_RPBE": [1.1, 0.9, 0.8]}}, "backward": {"rev-vdW-DF2_zero_point_change_to_the_top_eV": -0.14, "rev-vdW-DF2_prefactor_over_the_top_at_300_°C_per_s": "5.8e+13", "log10_rate_constant_per_s": {"rev-vdW-DF2": [5.8, 7.3, 8.4], "r²SCAN+rVV10": [4.4, 6.2, 7.4], "optB88-vdW": [5.5, 7.1, 8.2], "RPBE": [6.6, 8.0, 9.0], "range": [2.2, 1.8, 1.6], "range_without_RPBE": [1.4, 1.1, 1.0]}}, "from_the_gas": {"about": "Of an ideal gas that is trapped at every collision, and then either leaves or takes this step, on 15 sites a nm². It assumes a free way to where the path begins, which may be a ready hole in the layer, so the real chance may be orders of magnitude lower.", "collisions_per_site_and_s_at_10_Pa": [20000.0, 18000.0, 16000.0], "log10_chance_per_collision_if_the_way_in_is_free": {"rev-vdW-DF2": [-8.9, -7.7, -6.8], "r²SCAN+rVV10": [-7.8, -6.8, -6.1], "optB88-vdW": [-10.0, -8.6, -7.6], "RPBE": [-18.3, -15.5, -13.5], "range": [10.5, 8.7, 7.4], "range_without_RPBE": [2.2, 1.8, 1.5]}}}, "in_rev-vdW-DF2": {"apart": {"NH3*": "N to 1 Ru", "H*": "H to 3 Ru", "NH2*": "N to 2 Ru"}, "along_the_path": {"before": {"eV_against_the_top_on_the_structures_mesh": -1.13, "parting_N1–H4_Å": 1.02, "bonded": "N to 1 Ru"}, "top": {"eV_against_the_top_on_the_structures_mesh": 0.0, "parting_N1–H4_Å": 1.54, "bonded": "N to 1 Ru; H to 1 Ru"}, "after": {"eV_against_the_top_on_the_structures_mesh": -0.25, "parting_N1–H4_Å": 2.19, "bonded": "N to 1 Ru; H to 3 Ru"}}, "at_the_top": {"bonds_to_the_slab_Å": {"N1–Ru(s)": [2.16], "H4–Ru(s)": [1.92]}, "own_bonds_Å": {"N1–H2": 1.02, "N1–H3": 1.02}, "bader_charge_e": -0.33, "bader_charges_e": {"N1": -1.05, "H2": 0.32, "H3": 0.32, "H4": 0.08}, "work_function_eV": {"the_layer_alone": 2.71, "with_it": 2.79}, "wavenumbers_cm-1": "1103i 172 208 219 320 496 539 699 984 1438 3327 3455", "to_the_nearest_spectators_Å": ["H4–N(l) 2.83", "H4–N(l) 2.84", "N1–N(l) 3.17"], "structure_Å": "N1 0.00 0.00 1.98; H2 0.83 0.49 2.32; H3 0.00 -0.96 2.33; H4 -1.09 0.62 1.08; Ru(s) 0.18 -0.10 -0.17; N(l) -3.92 0.69 1.12; N(l) -2.56 3.05 1.12; N(l) 0.16 3.05 1.10"}}, "notes": ["In RPBE the reactant lies above the free molecule at this structure, so barriers and rates from that state mean little there."], "run_times": ["a search for a fragment's layers with the learned potential PET-MAD (104 atoms): 1,012 s on 16 vCPUs (AMD EPYC).", "anneals by molecular dynamics, and relaxations with a learned potential, and not DFT (84 atoms): 112 s on one shared H100.", "relaxations with a learned potential, and not DFT (84 atoms): 1 s on one shared H100.", "rev-vdW-DF2 relaxation of a slab in our DFT code, 5 runs (84 atoms): 34 to 65 s each on 16 vCPUs (AMD EPYC, Intel Xeon).", "rev-vdW-DF2 single point on a slab in our DFT code, with a search for lower electronic states, 3 runs (84 to 88 atoms): 15 to 299 s each on 16 vCPUs (AMD EPYC).", "a search for a fragment's poses with the learned potential PET-MAD (68 atoms): 71 s on 16 vCPUs (AMD EPYC).", "a search for a step's saddles with the learned potential PET-MAD, 2 runs (68 to 88 atoms): 505 to 577 s each on 16 vCPUs (AMD EPYC).", "a search for a fragment's poses among spectators with the learned potential PET-MAD (88 atoms): 118 s on 16 vCPUs (AMD EPYC).", "rev-vdW-DF2 search for a saddle and its ends in our DFT code, with the learned potential PET-MAD choosing the steps (88 atoms): 452 s on 16 vCPUs (AMD EPYC).", "r²SCAN+rVV10 single point on a slab in our DFT code, with a search for lower electronic states, 2 runs (84 to 88 atoms): 114 to 139 s each on 16 vCPUs (AMD EPYC).", "optB88-vdW single point on a slab in our DFT code, with a search for lower electronic states, 2 runs (84 to 88 atoms): 36 to 40 s each on 16 vCPUs (AMD EPYC).", "RPBE single point on a slab in our DFT code, with a search for lower electronic states, 2 runs (84 to 88 atoms): 31 to 32 s each on 16 vCPUs (AMD EPYC).", "rev-vdW-DF2 force constants of an adsorbate by finite differences in our DFT code (88 atoms): 279 s on 16 vCPUs (AMD EPYC)."]}